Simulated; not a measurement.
{"formula": "LaSb3Te6", "space_group": "P2_1/m", "property": "point defect", "of": {"defect": "N on Te's site", "site": ["Te", "2e", 0.6013, 0.25, 0.9208]}, "method": {"name": "HSE06 supercell at one k-point, with the atoms held where r²SCAN+rVV10 left them after a search in PBEsol, and corrected for its size", "program": "VASP 6.6.1, with our DFT code for the band gap and the permittivities, and pydefect 0.10.1 for the correction"}, "notes": ["Charges from +1 to −1 were calculated, in a supercell of 60 atoms whose images lie 12.9 Å apart. There, at one mean-value k-point, away from Γ, VASP relaxed twelve defect structures with PBEsol, and then, with r²SCAN+rVV10, the best at each charge that the defect held. A relaxation stops, often at its first step in the second functional, once it is predicted to gain under 4 meV more in the first or 8 meV in the second, and that gain is counted. One that runs out of steps may have up to 50 meV left. The size correction (after Kumagai and Oba) uses a static permittivity of 23 to 55 by axis. Of three sites it is on the one that is lowest at a charge of −1, by 0.50 and 0.59 eV in PBEsol. Its other charges were started only there, and on another site its levels may differ. Of the six sites that Te has, only three were calculated.", "Only the nearest neighbours are listed, so longer bonds may be left out.", "A shallow level's depth isn't the hybrid's own, since the model takes its mass and permittivity from the study in r²SCAN.", "The remaining notes are on the crystal's structure and ground state.", "Without spin–orbit coupling, a narrow gap in r²SCAN+rVV10 of a compound of Sb, Te, Hg or Tl can be too wide as well as too narrow.", "With spin–orbit coupling a gap in r²SCAN+rVV10 is usually too narrow, so it needn't be nearer the real one than the gap without."], "caution": "Some of these results are doubtful; see the notes after them.", "structure": {"cell": {"a": 13.04, "b": 4.298, "c": 13.028, "beta": 109.71}, "sites": [["La", "2e", 0.1941, 0.25, 0.0425], ["Sb", "2e", 0.3466, 0.25, 0.4537], ["Sb", "2e", 0.6073, 0.25, 0.1432], ["Sb", "2e", 0.9508, 0.25, 0.6917], ["Te", "2e", 0.1286, 0.25, 0.476], ["Te", "2e", 0.2346, 0.25, 0.798], ["Te", "2e", 0.5659, 0.25, 0.3867], ["Te", "2e", 0.6013, 0.25, 0.9208], ["Te", "2e", 0.756, 0.25, 0.7456], ["Te", "2e", 0.9743, 0.25, 0.1141]], "relaxed_in": "r²SCAN+rVV10", "starting_structure": "a guess, made by putting other elements into a known structure and scaling its cell"}, "values": {"host_band_gap_eV": 0.83, "stable_charges": [0, -1], "transition_levels": [{"charges": "0/-1", "above_valence_band_eV": 0.0, "below_conduction_band_eV": 0.83, "kind": "shallow acceptor"}]}, "ground_state": {"method": "r²SCAN+rVV10", "program": "our DFT code", "energy_above_hull_meV_per_atom": 33, "magnetic_order": "none"}, "notes_on_the_results": {"notes": ["VASP then ran HSE06 on two of the defect's structures and on the perfect cell, with the atoms held. Those are the states that were stable in r²SCAN or might become so, and the hybrid hasn't tested any other charge. The valence-band top is the perfect cell's highest level, moved by r²SCAN's step from its k-point to the true top, and the gap of 0.8 eV is HSE06's by our DFT code. These values leave out spin–orbit coupling, which narrows the ground state's gap by 0.18 eV.", "As the Fermi level rises through the gap, the defect's charge goes from 0 to −1. (0/−1) is shallow: no deeper state of its hole was found, and a hydrogen-like model with a calculated band mass of 0.64 free-electron masses binds it by under 0.01 eV. No positive state was found to be stable in the gap.", "Counting from the valence-band top, the study from r²SCAN+rVV10's energies, in the same gap, has (0/−1) shallow, under 0.01 eV from the valence-band top by a hydrogen-like model.", "At a charge of −1, it has 1 Sb at 2.01 Å and 2 La at 2.30 Å, where Te had 3 Sb at 2.87 to 3.34 Å and 2 La at 3.33 Å (of which 2 Sb are now 4.37 Å away), and lies 1.3 Å off the site, and one Sb atom has moved 1.1 Å towards the defect's site.", "In HSE06 some of the charge is in a band at a charge of 0, so that state is left out.", "These further numbers aren't settled. A state at a charge of 0 isn't counted, since some of the charge is in a band. If it is counted, then by HSE06's own states, at 0 and −1, (0/−1) lies 0.07 eV inside the valence band. The energy of so spread a hole depends on the cell. At its one k-point, the perfect crystal's highest filled level lies 0.18 eV below the valence-band top, and the hole gains up to 0.06 eV by exchange with itself.", "The remaining notes are on the crystal's structure and ground state.", "The ground state's band edges weren't searched for again with spin–orbit coupling, so its gap with that may be too wide."], "on_the_method": {"known_error": "Only two deep acceptors' levels were checked, which were 0.06 and 0.13 eV deeper than measured."}}, "run_times": {"this_property": ["Our DFT code, r²SCAN single point (20 atoms, 18 k-points): 24 s on 4 vCPUs (AMD EPYC).", "Our DFT code, r²SCAN single point (20 atoms, 56 k-points): 14 s on 16 vCPUs (AMD EPYC).", "Our DFT code, r²SCAN single point with band energies, 5 runs (20 atoms): from 13 s (36 k-points, bands at 4 k-points) to 44 s (40 k-points, bands at 86 k-points) on 16 vCPUs, summing to 2.1 min.", "Our DFT code, HSE06 single point with band energies (20 atoms, 18 k-points, bands at 3 k-points): 3.8 min on 32 vCPUs (Intel Xeon).", "Our DFT code, r²SCAN DFPT Γ-point phonons, permittivity and Born charges with their ground state (20 atoms, 56 k-points, 312-point k-mesh for the density and further k-points of its own for the field's response): 5.5 min on 32 vCPUs (AMD EPYC).", "pydefect, finite-size charge corrections, 12 runs: 2 to 3 s each on 4 vCPUs (AMD EPYC), summing to 29 s.", "Its runs, timed or not, include those on the perfect crystal, and the semilocal search for the defect's structures."]}}